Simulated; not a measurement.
{"series": "the step X• + HF → X–F + H (X is the site's own atom), at the dangling bonds in a stack of SiO₂ on Si(001) (model 3)", "what_changes": "the site", "about": "These values are gathered from the members' own records, and the series may have further members that aren't given here. A pair of members is compared in the methods that have both. The methods disagree on it if two put it in opposite orders, each by more than any stated margin, and it's otherwise too close to tell if one is within that margin. Signs are counted likewise. A percentage is null where the mean size is within the margin. Agreement between methods doesn't show that they're right.", "quantities": [{"quantity": "the barrier from the start, in eV", "methods_and_checks": ["Plane-wave PAW DFT, with waves that fade out about a cutoff of 510 eV and end at 561, the one k-point (¼, ¼, ¼) and 0.01 eV of Gaussian smearing. A learned potential proposed each route, and r²SCAN and HSE06 each relaxed its ends and its elastic band, unless a member's note says otherwise. The other hybrids are single points on HSE06's path, and the other functionals on r²SCAN's. Each member has its own lowest route, so the partner atoms can differ, as well as what the series changes. A route has a start and an end. Each is this route's own local minimum, with the reactants or the products side by side, and their lowest form can lie well under it. A site alone was relaxed once from the clean stack's structure, with no search for lower forms. Against 10 measured activation energies of H₂'s reaction with dangling bonds and of the H's loss, with zero-point terms, HSE06 was 0.35 eV off on average (16% of their size). That missed our marks, but beat predicting no change between like cases. The others' mean misses were: HISS 0.36 eV (17%), r²SCAN 0.39 eV (18%). At the Si and Ge of a channel, its barriers counted from H₂ in the gas were on average 0.33 eV too low (21%), and its energies to free an H atom 0.48 eV too high (18%). Some of the measured barriers count from H₂ dissolved in the oxide, which could move that first error by 0.1 eV (6%) either way. Those are all in Si, SiGe, SiC or SiO₂, and no other material's, passivant's or step's energy was checked. On SiO₂ on Si(001) (model 3): The disorder of so small a cell leaves a built-in field of about 0.5 V/nm in the film, in HSE06, which shifts its levels with depth."], "members": [{"member": "a dangling bond on Si, backed by three O, at H113, 3.6 Å into the amorphous SiO₂ from interface 2, Si(001) under SiO₂", "note": "In HSE06 and r²SCAN the H that is given off ends bonded to Si1, and not as a free atom. In HSE06 the path passes a well of at least 0.23 eV, so it is more than one step, and only one of its tops was climbed.", "HSE06": 1.1, "HISS": 1.21, "LC-ωPBE": 1.09, "r²SCAN": 1.01, "r²SCAN+rVV10": 1.01, "RPBE": 0.92}, {"member": "a dangling bond on Si, backed by three Si, at H110, 0.8 Å into the Si from interface 2, Si(001) under SiO₂", "note": "In HSE06 and r²SCAN the H that is given off ends bonded to Si7 and Si15, and not as a free atom. In r²SCAN another route's end, with the products placed otherwise, lies 0.09 eV under this one's, so the barrier from there is that much higher.", "HSE06": 1.1, "HISS": 1.26, "LC-ωPBE": 1.3, "r²SCAN": 1.04, "r²SCAN+rVV10": 1.05, "RPBE": 0.92}], "agreement": {"margin": 0.05, "all methods": {"on_each_member's_sign": {"agree": 2, "disagree": 0}, "on_each_pair's_order": {"agree": 0, "disagree": 0, "too_close_to_tell": 1}}, "HISS against HSE06": {"on_each_member's_sign": {"agree": 2, "disagree": 0}, "on_each_pair's_order": {"agree": 0, "disagree": 0, "too_close_to_tell": 1}, "mean_difference": 0.135, "mean_absolute_difference_as_percent_of_the_mean_size": 12.3, "mean_absolute_difference_in_changes_between_members_as_percent_of_their_mean_size": null}, "LC-ωPBE against HSE06": {"on_each_member's_sign": {"agree": 2, "disagree": 0}, "on_each_pair's_order": {"agree": 0, "disagree": 0, "too_close_to_tell": 1}, "mean_difference": 0.095, "mean_absolute_difference_as_percent_of_the_mean_size": 9.5, "mean_absolute_difference_in_changes_between_members_as_percent_of_their_mean_size": null}, "r²SCAN against HSE06": {"on_each_member's_sign": {"agree": 2, "disagree": 0}, "on_each_pair's_order": {"agree": 0, "disagree": 0, "too_close_to_tell": 1}, "mean_difference": -0.075, "mean_absolute_difference_as_percent_of_the_mean_size": 6.8, "mean_absolute_difference_in_changes_between_members_as_percent_of_their_mean_size": null}, "r²SCAN+rVV10 against HSE06": {"on_each_member's_sign": {"agree": 2, "disagree": 0}, "on_each_pair's_order": {"agree": 0, "disagree": 0, "too_close_to_tell": 1}, "mean_difference": -0.07, "mean_absolute_difference_as_percent_of_the_mean_size": 6.4, "mean_absolute_difference_in_changes_between_members_as_percent_of_their_mean_size": null}, "RPBE against HSE06": {"on_each_member's_sign": {"agree": 2, "disagree": 0}, "on_each_pair's_order": {"agree": 0, "disagree": 0, "too_close_to_tell": 1}, "mean_difference": -0.18, "mean_absolute_difference_as_percent_of_the_mean_size": 16.4, "mean_absolute_difference_in_changes_between_members_as_percent_of_their_mean_size": null}}}, {"quantity": "the top's height over the separated reactants, with the site neutral, any molecule in the gas and any carrier at the band edge of Si, in eV", "methods_and_checks": ["Plane-wave PAW DFT, with waves that fade out about a cutoff of 510 eV and end at 561, the one k-point (¼, ¼, ¼) and 0.01 eV of Gaussian smearing. A learned potential proposed each route, and r²SCAN and HSE06 each relaxed its ends and its elastic band, unless a member's note says otherwise. The other hybrids are single points on HSE06's path, and the other functionals on r²SCAN's. Each member has its own lowest route, so the partner atoms can differ, as well as what the series changes. A route has a start and an end. Each is this route's own local minimum, with the reactants or the products side by side, and their lowest form can lie well under it. A site alone was relaxed once from the clean stack's structure, with no search for lower forms. Against 10 measured activation energies of H₂'s reaction with dangling bonds and of the H's loss, with zero-point terms, HSE06 was 0.35 eV off on average (16% of their size). That missed our marks, but beat predicting no change between like cases. The others' mean misses were: HISS 0.36 eV (17%), r²SCAN 0.39 eV (18%). At the Si and Ge of a channel, its barriers counted from H₂ in the gas were on average 0.33 eV too low (21%), and its energies to free an H atom 0.48 eV too high (18%). Some of the measured barriers count from H₂ dissolved in the oxide, which could move that first error by 0.1 eV (6%) either way. Those are all in Si, SiGe, SiC or SiO₂, and no other material's, passivant's or step's energy was checked. On SiO₂ on Si(001) (model 3): The disorder of so small a cell leaves a built-in field of about 0.5 V/nm in the film, in HSE06, which shifts its levels with depth."], "members": [{"member": "a dangling bond on Si, backed by three O, at H113, 3.6 Å into the amorphous SiO₂ from interface 2, Si(001) under SiO₂", "note": "In HSE06 and r²SCAN the H that is given off ends bonded to Si1, and not as a free atom. In HSE06 the path passes a well of at least 0.23 eV, so it is more than one step, and only one of its tops was climbed.", "HSE06": 0.77, "HISS": 0.84, "LC-ωPBE": 0.79, "r²SCAN": 0.55, "r²SCAN+rVV10": 0.43, "RPBE": 0.86}, {"member": "a dangling bond on Si, backed by three Si, at H110, 0.8 Å into the Si from interface 2, Si(001) under SiO₂", "note": "In HSE06 and r²SCAN the H that is given off ends bonded to Si7 and Si15, and not as a free atom. In r²SCAN another route's end, with the products placed otherwise, lies 0.09 eV under this one's, so the barrier from there is that much higher.", "HSE06": 1.14, "HISS": 1.27, "LC-ωPBE": 1.35, "r²SCAN": 0.91, "r²SCAN+rVV10": 0.77, "RPBE": 1.3}], "agreement": {"margin": 0.05, "all methods": {"on_each_member's_sign": {"agree": 2, "disagree": 0}, "on_each_pair's_order": {"agree": 1, "disagree": 0}}, "HISS against HSE06": {"on_each_member's_sign": {"agree": 2, "disagree": 0}, "on_each_pair's_order": {"agree": 1, "disagree": 0}, "mean_difference": 0.1, "mean_absolute_difference_as_percent_of_the_mean_size": 10.5, "mean_absolute_difference_in_changes_between_members_as_percent_of_their_mean_size": 16.2}, "LC-ωPBE against HSE06": {"on_each_member's_sign": {"agree": 2, "disagree": 0}, "on_each_pair's_order": {"agree": 1, "disagree": 0}, "mean_difference": 0.115, "mean_absolute_difference_as_percent_of_the_mean_size": 12.0, "mean_absolute_difference_in_changes_between_members_as_percent_of_their_mean_size": 51.4}, "r²SCAN against HSE06": {"on_each_member's_sign": {"agree": 2, "disagree": 0}, "on_each_pair's_order": {"agree": 1, "disagree": 0}, "mean_difference": -0.225, "mean_absolute_difference_as_percent_of_the_mean_size": 23.6, "mean_absolute_difference_in_changes_between_members_as_percent_of_their_mean_size": 2.7}, "r²SCAN+rVV10 against HSE06": {"on_each_member's_sign": {"agree": 2, "disagree": 0}, "on_each_pair's_order": {"agree": 1, "disagree": 0}, "mean_difference": -0.355, "mean_absolute_difference_as_percent_of_the_mean_size": 37.2, "mean_absolute_difference_in_changes_between_members_as_percent_of_their_mean_size": 8.1}, "RPBE against HSE06": {"on_each_member's_sign": {"agree": 2, "disagree": 0}, "on_each_pair's_order": {"agree": 1, "disagree": 0}, "mean_difference": 0.125, "mean_absolute_difference_as_percent_of_the_mean_size": 13.1, "mean_absolute_difference_in_changes_between_members_as_percent_of_their_mean_size": 18.9}}}, {"quantity": "the reaction energy between the separated reactants and products, in eV", "methods_and_checks": ["Plane-wave PAW DFT, with waves that fade out about a cutoff of 510 eV and end at 561, the one k-point (¼, ¼, ¼) and 0.01 eV of Gaussian smearing. A learned potential proposed each route, and r²SCAN and HSE06 each relaxed its ends and its elastic band, unless a member's note says otherwise. The other hybrids are single points on HSE06's path, and the other functionals on r²SCAN's. Each member has its own lowest route, so the partner atoms can differ, as well as what the series changes. A route has a start and an end. Each is this route's own local minimum, with the reactants or the products side by side, and their lowest form can lie well under it. A site alone was relaxed once from the clean stack's structure, with no search for lower forms. Against 10 measured activation energies of H₂'s reaction with dangling bonds and of the H's loss, with zero-point terms, HSE06 was 0.35 eV off on average (16% of their size). That missed our marks, but beat predicting no change between like cases. The others' mean misses were: HISS 0.36 eV (17%), r²SCAN 0.39 eV (18%). At the Si and Ge of a channel, its barriers counted from H₂ in the gas were on average 0.33 eV too low (21%), and its energies to free an H atom 0.48 eV too high (18%). Some of the measured barriers count from H₂ dissolved in the oxide, which could move that first error by 0.1 eV (6%) either way. Those are all in Si, SiGe, SiC or SiO₂, and no other material's, passivant's or step's energy was checked. On SiO₂ on Si(001) (model 3): The disorder of so small a cell leaves a built-in field of about 0.5 V/nm in the film, in HSE06, which shifts its levels with depth."], "members": [{"member": "a dangling bond on Si, backed by three O, at H113, 3.6 Å into the amorphous SiO₂ from interface 2, Si(001) under SiO₂", "note": "In HSE06 and r²SCAN the H that is given off ends bonded to Si1, and not as a free atom. In HSE06 the path passes a well of at least 0.23 eV, so it is more than one step, and only one of its tops was climbed.", "HSE06": -0.99, "HISS": -1.14, "LC-ωPBE": -1.07, "r²SCAN": -1.05, "r²SCAN+rVV10": -1.1, "RPBE": -0.68}, {"member": "a dangling bond on Si, backed by three Si, at H110, 0.8 Å into the Si from interface 2, Si(001) under SiO₂", "note": "In HSE06 and r²SCAN the H that is given off ends bonded to Si7 and Si15, and not as a free atom. In r²SCAN another route's end, with the products placed otherwise, lies 0.09 eV under this one's, so the barrier from there is that much higher.", "HSE06": 0.45, "HISS": 0.34, "LC-ωPBE": 0.29, "r²SCAN": 0.35, "r²SCAN+rVV10": 0.27, "RPBE": 0.74}, {"member": "a dangling bond on Si, backed by two Si and one O, at H111, 0.7 Å into the Si from interface 2, Si(001) under SiO₂", "note": "In r²SCAN the H that is given off ends bonded to Si12, and not as a free atom. The hybrids' values are single points on r²SCAN's path.", "HSE06": 0.31, "HISS": 0.21, "LC-ωPBE": 0.18, "r²SCAN": 0.16, "r²SCAN+rVV10": 0.07, "RPBE": 0.63}], "agreement": {"margin": 0.05, "all methods": {"on_each_member's_sign": {"agree": 3, "disagree": 0}, "on_each_pair's_order": {"agree": 3, "disagree": 0}}, "HISS against HSE06": {"on_each_member's_sign": {"agree": 3, "disagree": 0}, "on_each_pair's_order": {"agree": 3, "disagree": 0}, "mean_difference": -0.12, "mean_absolute_difference_as_percent_of_the_mean_size": 20.6, "mean_absolute_difference_in_changes_between_members_as_percent_of_their_mean_size": 3.5}, "LC-ωPBE against HSE06": {"on_each_member's_sign": {"agree": 3, "disagree": 0}, "on_each_pair's_order": {"agree": 3, "disagree": 0}, "mean_difference": -0.123, "mean_absolute_difference_as_percent_of_the_mean_size": 21.1, "mean_absolute_difference_in_changes_between_members_as_percent_of_their_mean_size": 5.6}, "r²SCAN against HSE06": {"on_each_member's_sign": {"agree": 3, "disagree": 0}, "on_each_pair's_order": {"agree": 3, "disagree": 0}, "mean_difference": -0.103, "mean_absolute_difference_as_percent_of_the_mean_size": 17.7, "mean_absolute_difference_in_changes_between_members_as_percent_of_their_mean_size": 6.2}, "r²SCAN+rVV10 against HSE06": {"on_each_member's_sign": {"agree": 3, "disagree": 0}, "on_each_pair's_order": {"agree": 3, "disagree": 0}, "mean_difference": -0.177, "mean_absolute_difference_as_percent_of_the_mean_size": 30.3, "mean_absolute_difference_in_changes_between_members_as_percent_of_their_mean_size": 9.0}, "RPBE against HSE06": {"on_each_member's_sign": {"agree": 3, "disagree": 0}, "on_each_pair's_order": {"agree": 3, "disagree": 0}, "mean_difference": 0.307, "mean_absolute_difference_as_percent_of_the_mean_size": 52.6, "mean_absolute_difference_in_changes_between_members_as_percent_of_their_mean_size": 2.1}}}, {"quantity": "the reaction energy, in eV", "methods_and_checks": ["Plane-wave PAW DFT, with waves that fade out about a cutoff of 510 eV and end at 561, the one k-point (¼, ¼, ¼) and 0.01 eV of Gaussian smearing. A learned potential proposed each route, and r²SCAN and HSE06 each relaxed its ends and its elastic band, unless a member's note says otherwise. The other hybrids are single points on HSE06's path, and the other functionals on r²SCAN's. Each member has its own lowest route, so the partner atoms can differ, as well as what the series changes. A route has a start and an end. Each is this route's own local minimum, with the reactants or the products side by side, and their lowest form can lie well under it. A site alone was relaxed once from the clean stack's structure, with no search for lower forms. Against 10 measured activation energies of H₂'s reaction with dangling bonds and of the H's loss, with zero-point terms, HSE06 was 0.35 eV off on average (16% of their size). That missed our marks, but beat predicting no change between like cases. The others' mean misses were: HISS 0.36 eV (17%), r²SCAN 0.39 eV (18%). At the Si and Ge of a channel, its barriers counted from H₂ in the gas were on average 0.33 eV too low (21%), and its energies to free an H atom 0.48 eV too high (18%). Some of the measured barriers count from H₂ dissolved in the oxide, which could move that first error by 0.1 eV (6%) either way. Those are all in Si, SiGe, SiC or SiO₂, and no other material's, passivant's or step's energy was checked. On SiO₂ on Si(001) (model 3): The disorder of so small a cell leaves a built-in field of about 0.5 V/nm in the film, in HSE06, which shifts its levels with depth."], "members": [{"member": "a dangling bond on Si, backed by three Si, at H110, 0.8 Å into the Si from interface 2, Si(001) under SiO₂", "note": "In HSE06 and r²SCAN the H that is given off ends bonded to Si7 and Si15, and not as a free atom. In r²SCAN another route's end, with the products placed otherwise, lies 0.09 eV under this one's, so the barrier from there is that much higher.", "HSE06": -0.25, "HISS": -0.29, "LC-ωPBE": -0.21, "r²SCAN": -0.37, "r²SCAN+rVV10": -0.34, "RPBE": -0.25}, {"member": "a dangling bond on Si, backed by two Si and one O, at H111, 0.7 Å into the Si from interface 2, Si(001) under SiO₂", "note": "In r²SCAN the H that is given off ends bonded to Si12, and not as a free atom. The hybrids' values are single points on r²SCAN's path.", "HSE06": -0.72, "HISS": -0.74, "LC-ωPBE": -0.71, "r²SCAN": -0.92, "r²SCAN+rVV10": -0.93, "RPBE": -0.81}], "agreement": {"margin": 0.05, "all methods": {"on_each_member's_sign": {"agree": 2, "disagree": 0}, "on_each_pair's_order": {"agree": 1, "disagree": 0}}, "HISS against HSE06": {"on_each_member's_sign": {"agree": 2, "disagree": 0}, "on_each_pair's_order": {"agree": 1, "disagree": 0}, "mean_difference": -0.03, "mean_absolute_difference_as_percent_of_the_mean_size": 6.2, "mean_absolute_difference_in_changes_between_members_as_percent_of_their_mean_size": 4.3}, "LC-ωPBE against HSE06": {"on_each_member's_sign": {"agree": 2, "disagree": 0}, "on_each_pair's_order": {"agree": 1, "disagree": 0}, "mean_difference": 0.025, "mean_absolute_difference_as_percent_of_the_mean_size": 5.2, "mean_absolute_difference_in_changes_between_members_as_percent_of_their_mean_size": 6.4}, "r²SCAN against HSE06": {"on_each_member's_sign": {"agree": 2, "disagree": 0}, "on_each_pair's_order": {"agree": 1, "disagree": 0}, "mean_difference": -0.16, "mean_absolute_difference_as_percent_of_the_mean_size": 33.0, "mean_absolute_difference_in_changes_between_members_as_percent_of_their_mean_size": 17.0}, "r²SCAN+rVV10 against HSE06": {"on_each_member's_sign": {"agree": 2, "disagree": 0}, "on_each_pair's_order": {"agree": 1, "disagree": 0}, "mean_difference": -0.15, "mean_absolute_difference_as_percent_of_the_mean_size": 30.9, "mean_absolute_difference_in_changes_between_members_as_percent_of_their_mean_size": 25.5}, "RPBE against HSE06": {"on_each_member's_sign": {"agree": 2, "disagree": 0}, "on_each_pair's_order": {"agree": 1, "disagree": 0}, "mean_difference": -0.045, "mean_absolute_difference_as_percent_of_the_mean_size": 9.3, "mean_absolute_difference_in_changes_between_members_as_percent_of_their_mean_size": 19.1}}}]}